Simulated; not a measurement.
{"formula": "Ti8Ta", "space_group": "I4/mmm", "property": "Bader charges", "method": {"name": "r²SCAN, with Bader's analysis of an all-electron density by linearised augmented plane waves (LAPW), on the structure that was relaxed by PAW", "program": "The DFT code, after a first analysis in the DFT code", "known_error": "LAPW is used since a first analysis by PAW showed a very flat density between the atoms. There a small change of the density can create, remove or multiply the electrons outside the atoms, and the DFT code warns that even a small error or strain can change an atom's charge by over 1 e. We give no figure for LAPW's own error, and these values are for one functional, one volume and one k-mesh, and for its default basis. A larger basis can still change or remove a faint maximum."}, "notes": ["Sites are numbered by element in the order of the structure's list, and are given only where an element's atoms differ by 0.05 e or more.", "A Bader charge is not an oxidation state: in a salt it's usually smaller, and in an alloy it also counts how the atoms share the space.", "Our own script averages the atoms' charges, and gives any maximum of the density on a bond between two like atoms of a non-metal or metalloid to those atoms.", "Electrons between the atoms, as in an electride, count as an atom's unless the density has a maximum there.", "The values leave out spin–orbit coupling."], "structure": {"cell": {"a": 8.748, "c": 4.103}, "sites": [["Ti", "8h", 0.3327, 0.3327, 0], ["Ti", "8i", 0.3343, 0, 0], ["Ta", "2a", 0, 0, 0]], "relaxed_in": "r²SCAN", "starting_structure": "a calculated one from the Alexandria database"}, "values": {"mean_charges_e": {"Ti": 0.33, "Ta": -2.16}, "charges_of_unlike_sites_e": {"Ti1": 0.43, "Ti2": 0.23}, "mean_basin_volumes_Å3": {"Ti": 15.6, "Ta": 30.3}, "electrons_outside_the_atoms_per_formula_unit": 0.45}, "ground_state": {"method": "r²SCAN", "program": "dft", "energy_above_hull_meV_per_atom": 101, "magnetic_order": "none"}, "notes_on_the_results": {"notes": ["The density has maxima away from the nuclei, whose 0.45 electrons per formula unit belong to no atom.", "Those maxima are faint: on the way to a nearby nucleus the density falls by at most 0.15%. The charges of a formula unit's atoms add up to the electrons outside the atoms, and so depend on them too.", "A run by PAW on the same build, with a cutoff of 700 eV, has 0.41 electrons per formula unit outside the atoms, and the same charges within 0.01 e."]}, "run_times": {"this_property": ["r²SCAN single point with Bader charges (9 atoms, 648 k-points): 68 s on 4 vCPUs (Intel Xeon).", "r²SCAN all-electron LAPW single point with Bader charges (9 atoms, 648 k-points): 85 s on 4 vCPUs (Intel Xeon).", "r²SCAN single point with Bader charges (9 atoms, 648 k-points, 700 eV cutoff): 26 s on 4 vCPUs (Intel Xeon).", "Together these used 12 vCPU-minutes."]}}